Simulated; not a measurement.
{"formula": "Nd2Co2SiC", "space_group": "Immm", "property": "plasma frequency and Fermi velocity", "method": {"name": "r²SCAN", "program": "Our DFT code and BoltzTraP2 26.3.1", "known_error": "In our tests on 28 metals, its plasma frequencies missed the measured ones by 13% in the median and were mostly too high, most of all in the magnets Fe and FeSn, at 1.7 and 2.6 times the measured."}, "notes": ["BoltzTraP2 interpolated the bands from 746 irreducible k-points. The sums over the Fermi surface are at 300 K, without spin–orbit coupling, averaged over magnetic domains. The plasma frequency is Drude's, unscreened. All electrons are taken to have one mean free path λ, which isn't calculated. Correlations that make electrons heavier are left out.", "These are the figures of the magnetic order that is given, and can change much with that order.", "The remaining notes are on the crystal's structure and ground state.", "Nd is calculated as trivalent, with its 4f electrons held in the core, so their moment and levels are left out. Its PAW file is pslibrary's, regenerated with an added f projector that was set by agreement with VASP.", "r²SCAN can give a metal moments that are too large, or that the real one lacks, and can choose the wrong order."], "values": {"plasma_frequency_eV": 1.8, "rms_fermi_velocity_1e5_m_per_s": 2.64, "resistivity_times_mean_free_path_1e-16_ohm_m2": 44.2, "lowest_plasma_frequency_eV": 1.37, "highest_plasma_frequency_eV": 2.36, "resistivity_times_mean_free_path_along_best_axis_1e-16_ohm_m2": 32.1, "resistivity_times_mean_free_path_along_worst_axis_1e-16_ohm_m2": 58.4}, "structure": {"cell": {"a": 3.895, "b": 6.057, "c": 9.023}, "sites": [["Nd", "4i", 0, 0, 0.3091], ["Co", "4g", 0, 0.2069, 0], ["Si", "2b", 0, 0.5, 0.5], ["C", "2d", 0.5, 0, 0.5]], "relaxed_in": "r²SCAN", "starting_structure": "a measured one from the Crystallography Open Database"}, "ground_state": {"method": "r²SCAN", "program": "our DFT code", "energy_above_hull_meV_per_atom": 0, "magnetic_order_without_4f_moments": "antiferromagnetic"}, "notes_on_the_results": {"notes": ["The plasma frequency is 2.36 eV along a, 1.50 along b and 1.37 along c, with a root mean square of 1.80. On their own k-mesh, these sums have 0.31 states per eV and atom at the Fermi level.", "The resistivity times λ is 32.1 × 10⁻¹⁶ Ω m² along a, 51.2 along b and 58.4 along c, with a harmonic mean of 44.2."]}, "run_times": {"this_property": ["Our DFT code, r²SCAN single point with band energies, 6 runs (12 atoms, 576 k-points, spin-polarised): from 62 s (bands at 114 k-points) to 96 s (bands at 373 k-points) on 16 vCPUs (AMD EPYC), summing to 7.5 min.", "BoltzTraP2, band interpolation and Boltzmann transport, 3 runs (12 atoms, 14 bands): from 3 s (114 irreducible k-points) to 5 s (746 irreducible k-points) on 4 vCPUs (Intel Xeon), summing to 12 s.", "Together these used 2.0 vCPU-hours."]}}